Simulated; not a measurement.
{"formula": "Bi2ZnB2O7", "space_group": "Pba2", "property": "relaxed structure and ground state", "method": {"name": "LAK", "program": "VASP 6.6.1", "in_general": "The crystal is relaxed with density functional theory in VASP, a plane-wave PAW code, using LAK, a meta-GGA functional, with spin. DFT starts from a learned potential's guess (PET-MAD or PET-OMat) where that lies near the starting structure, and from the starting structure too where the guess goes far. A few collinear magnetic orders are tried wherever a moment survives, and the relaxation keeps the starting symmetry unless such an order lowers it. All this is at 0 K, for perfectly ordered crystals, without zero-point energy, spin–orbit coupling, a Hubbard U or long-range dispersion forces. VASP gives the energies, forces and stresses, and our own optimiser moves the atoms and the cell, with the stress corrected for the finite cutoff.", "caveats": ["Spin–orbit coupling, which is left out, may narrow this gap. In our tests on 266 insulators with bismuth, pooled over methods from PBE and r²SCAN to hybrids and G₀W₀, it took 0.45 eV off the gap in the median, and up to 1.7."]}, "values": {"volume_Å3_per_atom": 12.57, "density_g_per_cm3": 6.79, "formation_energy_eV_per_atom": -1.953, "band_gap_eV": 3.07, "least_direct_gap_eV": 3.2, "magnetic_order": "none"}, "structure": {"cell": {"a": 10.951, "b": 11.14, "c": 4.947}, "sites": [["Bi", "4c", 0.0161, 0.189, 0], ["Bi", "4c", 0.1811, 0.5323, 0.0024], ["Zn", "4c", 0.2414, 0.2597, 0.5106], ["B", "4c", 0.0142, 0.6262, 0.4581], ["B", "4c", 0.1148, 0.9785, 0.4965], ["O", "2a", 0, 0, 0.619], ["O", "2b", 0, 0.5, 0.3677], ["O", "4c", 0.0198, 0.6407, 0.7511], ["O", "4c", 0.0864, 0.3001, 0.3322], ["O", "4c", 0.1296, 0.6707, 0.3168], ["O", "4c", 0.1351, 0.0214, 0.2444], ["O", "4c", 0.1943, 0.9136, 0.6458], ["O", "4c", 0.2004, 0.1748, 0.8447]], "relaxed_in": "LAK", "starting_structure": "a measured one from the Crystallography Open Database", "before_relaxation": {"space_group": "Pba2", "cell": {"a": 10.823, "b": 11.016, "c": 4.884}, "sites": [["Bi", "4c", 0.0155, 0.1881, 0], ["Bi", "4c", 0.1813, 0.5331, 0.002], ["Zn", "4c", 0.2403, 0.2593, 0.5101], ["B", "4c", 0.0143, 0.626, 0.4534], ["B", "4c", 0.1162, 0.9792, 0.4934], ["O", "2a", 0, 0, 0.6204], ["O", "2b", 0, 0.5, 0.3654], ["O", "4c", 0.0214, 0.6423, 0.7556], ["O", "4c", 0.0863, 0.3003, 0.3263], ["O", "4c", 0.1303, 0.672, 0.3135], ["O", "4c", 0.1362, 0.0229, 0.2442], ["O", "4c", 0.1957, 0.912, 0.6478], ["O", "4c", 0.1997, 0.1749, 0.8457]]}}, "measured": ["Measured at an unlisted temperature: a = 10.823 Å, b = 11.016 Å and c = 4.884 Å (Li et al., Crystal Growth & Design, 2009; COD 4509555). The relaxed volume is 3.6% larger. In the measured cell, the relaxed fractional coordinates put every atom within 0.04 Å of its measured place."], "notes_on_the_results": {"notes": ["Relaxed Bi₂ZnB₂O₇: space group Pba2, 48 atoms in the primitive cell, 12.57 Å³ per atom, 6.79 g/cm³", "Neighbours: Bi1 has 6 O (3 at 2.17 to 2.30 and 3 at 2.58 to 2.83 Å) [2 more O at 3.11 Å]. Bi2 has 6 O at 2.19 to 2.71 Å [2 more O at 3.18 to 3.23 Å]. Zn has 4 O (1 at 1.96 and 3 at 1.97 Å) [ZnO₄ tetrahedron, angles 102 to 121°]. B1 has 4 O at 1.46 to 1.53 Å. B2 has 3 O (2 at 1.35 and 1 at 1.42 Å). O1 and O2 have 2 B at 1.42 to 1.48 Å (129 to 145° apart) and 2 Bi at 2.71 to 2.83 Å. O3 and O6 have 1 B at 1.35 to 1.46 Å and 2 Bi at 2.30 to 2.58 Å. O4 has 1 B at 1.51 Å, 1 Zn at 1.97 Å and 1 Bi at 2.20 Å. O5 has 1 B at 1.53 Å, 1 Zn at 1.97 Å (B–O–Zn 122°) and 2 Bi at 2.26 and 2.73 Å. O7 has 1 B at 1.35 Å, 1 Zn at 1.97 Å (B–O–Zn 121°) and 1 Bi at 2.59 Å. O8 has 1 Zn at 1.96 Å and 2 Bi at 2.17 and 2.19 Å. The shortest Bi–B distance is 3.08 Å, Bi–Zn 3.55 Å and Bi–Bi 3.75 Å.", "Formation energy: −1.953 eV per atom, from rhombohedral Bi (space group R-3m), hcp Zn (space group P6_3/mmc), α-rhombohedral B (space group R-3m) and O₂ molecules.", "Magnetism: no moments survive from a start with parallel spins.", "Band gap (LAK): 3.07 eV, indirect, from Γ to the zone-boundary point k = (0, 0, 0.5). The least direct gap is 3.20 eV, at the zone-boundary point k = (0, 0, 0.5). Spin–orbit coupling, which is left out, may narrow this gap. In our tests on 266 insulators with bismuth, pooled over methods from PBE and r²SCAN to hybrids and G₀W₀, it took 0.45 eV off the gap in the median, and up to 1.7. Here k is in the reciprocal axes of the conventional cell."]}, "run_times": {"this_calculation": ["The learned potential PET-MAD, first guess at the structure, which DFT may not use (48 atoms): 22 s on 4 vCPUs (AMD EPYC).", "VASP, LAK single point, 2 runs (48 atoms): 11 min (8 k-points, spin-polarised, light settings) and 17 min (32 k-points) on 16 vCPUs.", "The learned potential PET-OMat, finite-difference Hessian to precondition DFT's relaxation (48 atoms): 18 s on 4 vCPUs (AMD EPYC).", "VASP, LAK relaxation (48 atoms, 8 k-points, 7 steps): 45 min on 16 vCPUs (AMD EPYC).", "VASP, LAK single point with band energies (48 atoms, 16 k-points, bands at 70 k-points): 71 min on 16 vCPUs (Intel Xeon).", "Together these used 38 vCPU-hours."]}}